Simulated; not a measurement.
{"formula": "C4H8N2O", "space_group": "P2_1/c", "property": "electric field gradients and quadrupole couplings", "method": {"name": "r²SCAN+rVV10", "program": "dft", "known_error": "In our tests on 74 crystals, 83 quadrupole couplings of various elements lay typically 10% from the measured ones, and within 25% four times in five, though small ones can be far off."}, "notes": ["The gradients are for atoms at rest. Vzz is the tensor's principal value of largest size. A coupling is the size of eQVzz/h, for the isotope's tabulated quadrupole moment Q (Stone, IAEA, INDC(NDS)-0833, 2021). A site's number counts its element's sites in the structure's order.", "Our tests had no ²H, and no ¹⁴N in a molecule. Where water or a CH₃, NH₃ or NH₄ group turns, a measured coupling is an average, and can be far smaller.", "The remaining notes are on the crystal's structure and ground state.", "In a crystal of molecules, the gap in r²SCAN+rVV10 was typically 35 to 45% narrower than by G₀W₀ in our tests."], "caution": "Some of these results are doubtful; see the notes after them.", "structure": {"cell": {"a": 7.074, "b": 9.289, "c": 7.774, "beta": 115.51}, "sites": [["C", "4e", 0.199, 0.0197, 0.2523], ["C", "4e", 0.238, 0.6121, 0.0432], ["C", "4e", 0.287, 0.1361, 0.5717], ["C", "4e", 0.2957, 0.0751, 0.7593], ["H", "4e", 0.0651, 0.088, 0.1673], ["H", "4e", 0.1722, 0.2227, 0.5146], ["H", "4e", 0.1746, 0.5882, 0.6915], ["H", "4e", 0.1577, 0.1078, 0.7788], ["H", "4e", 0.3391, 0.0652, 0.2462], ["H", "4e", 0.2616, 0.6514, 0.312], ["H", "4e", 0.4398, 0.1767, 0.5889], ["H", "4e", 0.4361, 0.1107, 0.882], ["O", "4e", 0.2038, 0.7351, 0.9742], ["N", "4e", 0.2248, 0.0119, 0.4461], ["N", "4e", 0.2973, 0.58, 0.2306]], "relaxed_in": "r²SCAN+rVV10", "starting_structure": "a measured one from the Crystallography Open Database"}, "values": {"sites": {"C1": {"Vzz_1e21_V_per_m2": 3.2, "asymmetry": 0.18}, "C2": {"Vzz_1e21_V_per_m2": 2.57, "asymmetry": 0.31}, "C3": {"Vzz_1e21_V_per_m2": 2.72, "asymmetry": 0.35}, "C4": {"Vzz_1e21_V_per_m2": 2.71, "asymmetry": 0.45}, "H1": {"Vzz_1e21_V_per_m2": 2.63, "asymmetry": 0.07, "isotope": "2H", "quadrupole_coupling_size_MHz": 0.182, "highest_NQR_line_MHz": 0.14}, "H2": {"Vzz_1e21_V_per_m2": 2.69, "asymmetry": 0.05, "isotope": "2H", "quadrupole_coupling_size_MHz": 0.186, "highest_NQR_line_MHz": 0.142}, "H3": {"Vzz_1e21_V_per_m2": 2.67, "asymmetry": 0.06, "isotope": "2H", "quadrupole_coupling_size_MHz": 0.184, "highest_NQR_line_MHz": 0.141}, "H4": {"Vzz_1e21_V_per_m2": 2.68, "asymmetry": 0.05, "isotope": "2H", "quadrupole_coupling_size_MHz": 0.185, "highest_NQR_line_MHz": 0.141}, "H5": {"Vzz_1e21_V_per_m2": 2.63, "asymmetry": 0.07, "isotope": "2H", "quadrupole_coupling_size_MHz": 0.181, "highest_NQR_line_MHz": 0.139}, "H6": {"Vzz_1e21_V_per_m2": 3.04, "asymmetry": 0.19, "isotope": "2H", "quadrupole_coupling_size_MHz": 0.21, "highest_NQR_line_MHz": 0.168}, "H7": {"Vzz_1e21_V_per_m2": 2.62, "asymmetry": 0.04, "isotope": "2H", "quadrupole_coupling_size_MHz": 0.181, "highest_NQR_line_MHz": 0.138}, "H8": {"Vzz_1e21_V_per_m2": 2.7, "asymmetry": 0.05, "isotope": "2H", "quadrupole_coupling_size_MHz": 0.187, "highest_NQR_line_MHz": 0.142}, "O": {"Vzz_1e21_V_per_m2": -12.1, "asymmetry": 0.91, "isotope": "17O", "quadrupole_coupling_size_MHz": 7.52, "highest_NQR_line_MHz": 2.02}, "N1": {"Vzz_1e21_V_per_m2": -10.2, "asymmetry": 0.03, "Vzz_axis": "at 86° to its shortest bond (to C)", "isotope": "14N", "quadrupole_coupling_size_MHz": 5.03, "highest_NQR_line_MHz": 3.81}, "N2": {"Vzz_1e21_V_per_m2": -9.05, "asymmetry": 0.31, "Vzz_axis": "at 78° to the line to its nearest atom, an H", "isotope": "14N", "quadrupole_coupling_size_MHz": 4.47, "highest_NQR_line_MHz": 3.7}}}, "ground_state": {"method": "r²SCAN+rVV10", "program": "dft", "energy_above_hull_meV_per_atom": 118, "magnetic_order": "none"}, "notes_on_the_results": {"notes": ["By Löwdin's projections, N1's p orbital along the axis of Vzz holds 1.63 electrons, and the two across it 1.17 each on average; N2's p orbital along the axis of Vzz holds 1.67 electrons, and the two across it 1.22 each on average. These counts move charge from anions to cations, so they compare only between sites with like neighbours, and to about 0.03 electron. In our tests such counts followed large changes of a gradient, but not always those of about 10%.", "Where the asymmetry is near 1, Vzz's sign and axis say little.", "The remaining notes are on the crystal's structure and ground state.", "Its volume ends 8% smaller and its cell's a ends 7% shorter than in the measured structure from which it began. The calculation leaves out thermal and zero-point expansion.", "Another structure of this formula, a measured one (COD 2218069) in space group Pnma, made of separate C₄H₈ON₂ molecules whose atoms are bonded differently, lies 31 meV per atom below the crystal."]}, "run_times": {"this_property": ["r²SCAN+rVV10 single point with electric field gradients (60 atoms, 90 k-points): 16 s on 16 vCPUs (AMD EPYC).", "r²SCAN+rVV10 single point (60 atoms, 90 k-points): 26 s on 16 vCPUs (AMD EPYC).", "Together these used 11 vCPU-minutes."]}}